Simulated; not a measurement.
{"formula": "EuAgSb", "space_group": "P6_3/mmc", "property": "Bader charges", "method": {"name": "r²SCAN+rVV10, with Bader's analysis of the density", "program": "our DFT code", "known_error": "In our tests on over 100 crystals, our DFT code's and VASP's mean charges of an element differed by 0.01 e in the median, and by about 0.3 e at most, in perchlorates, where our DFT code's match a calculation with all the electrons."}, "notes": ["A Bader charge is not an oxidation state: in a salt it's usually smaller, and in an alloy it also counts how the atoms share the space.", "Our own script averages the atoms' charges, and gives any maximum of the density on a bond between two like atoms of a non-metal or metalloid to those atoms.", "Electrons between the atoms, as in an electride, count as an atom's unless the density has a maximum there.", "The values leave out spin–orbit coupling.", "The remaining notes are on the crystal's structure and ground state.", "r²SCAN puts Eu's filled 4f levels too high, which narrows the gap of a compound of divalent Eu or closes it, and its volume can be 5% too small."], "caution": "The crystal's structure or ground state is in some doubt; see the notes after the results.", "values": {"mean_charges_e": {"Eu": 1.34, "Ag": -0.38, "Sb": -0.97}, "mean_basin_volumes_Å3": {"Eu": 21.2, "Ag": 23.7, "Sb": 34.2}}, "structure": {"cell": {"a": 4.745, "c": 8.111}, "sites": [["Eu", "2a", 0, 0, 0], ["Ag", "2c", "1/3", "2/3", 0.25], ["Sb", "2d", "1/3", "2/3", 0.75]], "relaxed_in": "r²SCAN+rVV10", "starting_structure": "a measured one from the Crystallography Open Database"}, "ground_state": {"method": "r²SCAN+rVV10", "program": "our DFT code", "energy_above_hull_meV_per_atom": 0, "magnetic_order": "ferromagnetic"}, "notes_on_the_results": {"notes": ["The remaining notes are on the crystal's structure and ground state.", "Spin–orbit coupling takes the ground state's density of states at the Fermi level from 0.16 to 0.39 per eV per atom.", "r²SCAN+rVV10 can choose the wrong magnetic order in a metal."]}, "run_times": {"this_property": ["Our DFT code, r²SCAN+rVV10 single point with Bader charges (6 atoms, 648 k-points, spin-polarised): 54 s on 4 vCPUs (AMD EPYC)."]}}